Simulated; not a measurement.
{"formula": "Pd2B", "space_group": "Pnnm", "property": "surface energy and work function", "of": {"face": "(1 0 0)", "termination": "half a plane of B, with 2 Pd at 1.17 Å beneath it as cut"}, "method": {"name": "r²SCAN on a slab", "program": "dft", "known_error": "In our r²SCAN tests, work functions were 0.2 eV too low on average and up to 0.7 (37 faces of 16 crystals), and five elements' mean surface energies within 21% of measurement; compounds' are untested."}, "notes": ["The surface stress is rough: in our test on one face of a metal, it went from 0.8 to 1.9 N/m with the mesh and the thickness.", "The cut leaves half of one plane on each side, and a face that ends in a whole plane can have very different values.", "The cut breaks 36.9 Pd–Pd (2.81 to 2.98 Å) and 18.5 Pd–B (2.11 to 2.14 Å) bonds per nm², for the two new faces together.", "The slab is bare and stoichiometric. A learned potential (PET-OMat) chose its cut and starting positions, from which r²SCAN relaxed it. A reconstruction may have been missed, and no other thickness was tried."], "structure": {"cell": {"a": 4.685, "b": 5.16, "c": 3.148}, "sites": [["Pd", "4g", 0.2544, 0.344, 0], ["B", "2a", 0, 0, 0]], "relaxed_in": "r²SCAN", "starting_structure": "a measured one from the Crystallography Open Database", "slab": {"atoms": 36, "thickness_A": 14.1, "surface_cell": {"a": 5.16, "b": 6.3, "gamma": 90.0}}}, "values": {"surface_energy_J_per_m2": 1.8, "work_function_eV": 5.23, "tensile_surface_stress_averaged_over_directions_N_per_m": 1.3, "outer_atoms_move_out_from_slab_middle_A": {"B": -0.56}}, "ground_state": {"method": "r²SCAN", "program": "dft", "energy_above_hull_meV_per_atom": 0, "magnetic_order": "none"}, "notes_on_the_results": {"notes": ["Another cut of this face gives 1.87 J/m²."]}, "run_times": {"this_property": ["The learned potential PET-OMat, screening and relaxations of candidate slabs, 3 runs (at most 112 atoms): from 29 s (1 face) to 2.9 min (14 faces) on 16 vCPUs (AMD EPYC), summing to 3.9 min.", "r²SCAN relaxation in a fixed cell, 4 runs (cell with vacuum): from 2.0 min (18 atoms, 84 k-points, 5 steps) to 4.2 min (36 atoms, 42 k-points, 6 steps) on 16 vCPUs, summing to 11 min.", "r²SCAN single point, 8 runs: from 10 s (6 atoms, 2,808 k-points) to 1.7 min (36 atoms, 99 k-points, cell with vacuum) on 16 vCPUs, summing to 5.4 min.", "Together these used 5.5 vCPU-hours.", "These runs were for 4 cuts of its faces together."]}}